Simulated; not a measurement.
{"formula": "Au5Sn", "space_group": "R32", "property": "surface energy and work function", "of": {"face": "(0 0 0 1)", "terminations": ["Au2Sn, with 3 Au at 2.42 Å beneath it as cut", "3 Au, with Au2Sn at 2.42 Å beneath it as cut"]}, "method": {"name": "r²SCAN on a slab", "program": "dft", "known_error": "In our r²SCAN tests, work functions were 0.2 eV too low on average and up to 0.7 (37 faces of 16 crystals), and five elements' mean surface energies within 21% of measurement; compounds' are untested."}, "notes": ["The surface stress is rough: in our test on one face of a metal, it went from 0.8 to 1.9 N/m with the mesh and the thickness.", "The cut breaks 26.3 Au–Au (2.93 to 2.99 Å) and 13.2 Au–Sn (2.97 Å) bonds per nm², for the two new faces together.", "The slab's two sides differ, so its energy and stress are their means, and any pair of numbers is in the order of the terminations.", "The slab is bare and stoichiometric. A learned potential (PET-OMat) chose its cut and starting positions, from which r²SCAN relaxed it, with its middle held. A reconstruction may have been missed, and no other thickness was tried.", "The values leave out spin–orbit coupling."], "values": {"mean_surface_energy_J_per_m2": 0.74, "work_function_eV": [4.7, 5.22], "mean_tensile_surface_stress_averaged_over_directions_N_per_m": 3.2, "outer_atoms_move_out_from_slab_middle_A": [{"Au": 0.0, "Sn": 0.09}, {"Au": 0.03}]}, "structure": {"cell": {"a": 5.133, "c": 14.513}, "sites": [["Au", "6c", 0, 0, 0.1698], ["Au", "9d", 0.6715, 0, 0], ["Sn", "3b", 0, 0, 0.5]], "relaxed_in": "r²SCAN", "starting_structure": "a measured one from the Crystallography Open Database", "slab": {"atoms": 18, "thickness_A": 14.5, "surface_cell": {"a": 5.13, "b": 5.13, "gamma": 120.0}}}, "ground_state": {"method": "r²SCAN", "program": "dft", "energy_above_hull_meV_per_atom": 35, "magnetic_order": "none"}, "run_times": {"this_property": ["The learned potential PET-OMat, first guess at the structure, which DFT may not use (6 atoms): 10 s on 4 vCPUs (AMD EPYC).", "The learned potential PET-OMat, screening and relaxations of candidate slabs, 3 runs (at most 112 atoms): from 43 s (1 face) to 5.7 min (14 faces) on 16 vCPUs, summing to 7.4 min.", "r²SCAN relaxation in a fixed cell, 4 runs (cell with vacuum): from 50 s (18 atoms, 64 k-points, 4 steps) to 1.7 h (48 atoms, 32 k-points, 20 steps) on 16 vCPUs (AMD EPYC), summing to 1.9 h.", "r²SCAN single point, 6 runs: from 34 s (18 atoms, 121 k-points, cell with vacuum) to 10 min (48 atoms, 66 k-points, cell with vacuum) on 16 vCPUs (AMD EPYC), summing to 19 min.", "r²SCAN single point, 2 runs (6 atoms): 51 s (1,694 k-points) and 1.7 min (1,760 k-points) on 4 vCPUs (AMD EPYC).", "Together these used 38 vCPU-hours.", "These runs were for 4 cuts of its faces together."]}}